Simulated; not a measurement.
{"formula": "CsPb3Br7", "space_group": "C2/m", "property": "band gap under pressure", "method": {"name": "r²SCAN+rVV10, from cells of slightly less and more volume with the shape and atoms relaxed, at 0 K", "program": "dft", "known_error": "In our tests of r²SCAN on nine mostly stiff crystals without moments, the gap's dE/d ln V was on average 1.0 eV from the measured one and its dE/dP 7 meV per GPa, though a soft crystal's error per GPa can be many times that."}, "notes": ["The slopes leave out spin–orbit coupling, which can change them.", "The remaining notes are on the crystal's structure and ground state.", "Without spin–orbit coupling, the gap in r²SCAN+rVV10 of a halide of Tl or Pb is typically about 10% too narrow.", "With spin–orbit coupling a gap in r²SCAN+rVV10 is usually too narrow, so it needn't be nearer the real one than the gap without."], "caution": "Some of these results are doubtful; see the notes after them.", "structure": {"cell": {"a": 9.438, "b": 11.027, "c": 7.437, "beta": 104.06}, "sites": [["Cs", "2a", 0, 0, 0], ["Pb", "2b", 0, 0.5, 0], ["Pb", "4h", 0, 0.2728, 0.5], ["Br", "2c", 0, 0, 0.5], ["Br", "4i", 0.3453, 0, 0.3062], ["Br", "8j", 0.1847, 0.2985, 0.2178]], "relaxed_in": "r²SCAN+rVV10", "starting_structure": "a calculated one from the Alexandria database"}, "values": {"gap_slope_with_pressure_meV_per_GPa": -42.7, "gap_slope_with_log_volume_eV": 0.95, "least_direct_gap_slope_with_log_volume_eV": 1.32, "hydrostatic_bulk_modulus_GPa": 22.2}, "ground_state": {"method": "r²SCAN+rVV10", "program": "dft", "energy_above_hull_meV_per_atom": 44, "band_gap_eV": 2.87, "band_gap_with_spin_orbit_eV": 2.38, "magnetic_order": "none"}, "notes_on_the_results": {"notes": ["With 2% less and more volume (steps of 0.02 in ln V), and the shape and atoms relaxed, the pressure changes by +0.47 and −0.41 GPa, which is a bulk modulus of 22.2 GPa. Each 1% of volume changes a by 0.58%, b by 0.17% and c by 0.37%, and the angles too.", "The r²SCAN+rVV10 gap changes by −20 meV when squeezed and by +18 meV when stretched, so dE/d ln V is 0.95 eV and dE/dP is −42.7 meV per GPa.", "The least direct gap changes by −28 meV when squeezed and by +25 meV when stretched, so its dE/d ln V is 1.32 eV and its dE/dP is −59.3 meV per GPa.", "A slope of under 1 eV in the volume is within the method's error, so even its sign is unsure."]}, "run_times": {"this_property": ["r²SCAN+rVV10 relaxation in a fixed cell, 7 runs (11 atoms, 5×5×5 k-mesh): from 10 s (3 steps) to 27 s (4 steps) on 16 vCPUs (Intel Xeon), summing to 1.8 min.", "r²SCAN+rVV10 single point with band energies, 3 runs (11 atoms): from 5 s to 9 s (both of those: 24 k-points, bands at 34 k-points) on 16 vCPUs (Intel Xeon), summing to 22 s.", "Together these used 35 vCPU-minutes."]}}